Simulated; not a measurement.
{"formula": "SnGeTe2", "space_group": "R3m", "property": "Mössbauer parameters", "of": {"nucleus": "119Sn"}, "method": {"name": "r²SCAN+rVV10", "program": "dft", "known_error": "In our tests its isomer shifts missed 27 measured ones by 0.12 mm/s on average, and its splittings were typically a quarter off, and too large for tin(II)."}, "notes": ["The parameters are for atoms at rest. Velocities are for the γ ray of 23.87 keV. The splitting has the sign of eQVzz, for the excited level's tabulated quadrupole moment Q of −132 mb (Stone, IAEA, INDC(NDS)-0833, 2021).", "The isomer shift is against CaSnO₃ or SnO₂, from the density at the nucleus by a straight line that is fitted to the measured shifts of 27 sites. How well it ranks similar crystals hasn't been tested.", "Spin–orbit coupling is left out, which can move the gradients at and beside Sn and Te. In our tests it moved some heavy elements' by next to nothing, and Bi's in Bi₂Se₃ by over half.", "The remaining notes are on the crystal's structure and ground state.", "With spin–orbit coupling a gap in r²SCAN+rVV10 is usually too narrow, so it needn't be nearer the real one than the gap without."], "caution": "The crystal's structure or ground state is in some doubt; see the notes after the results.", "structure": {"cell": {"a": 4.184, "c": 24.708}, "sites": [["Sn", "3a", 0, 0, 0], ["Ge", "3a", 0, 0, 0.1752], ["Te", "3a", 0, 0, 0.5974], ["Te", "3a", 0, 0, 0.7841]], "relaxed_in": "r²SCAN+rVV10", "starting_structure": "a calculated one from the Alexandria database"}, "values": {"sites": {"Sn": {"isomer_shift_mm_per_s": 3.3, "quadrupole_splitting_mm_per_s": 0.54, "Vzz_1e21_V_per_m2": -6.5, "asymmetry": 0, "Vzz_axis": "along c"}}}, "ground_state": {"method": "r²SCAN+rVV10", "program": "dft", "energy_above_hull_meV_per_atom": 63, "magnetic_order": "none"}, "notes_on_the_results": {"notes": ["By Löwdin's projections, Sn's valence shell holds 1.87 s and 2.04 p electrons, of which the p orbital along the axis of Vzz holds 0.76 electrons, and the two across it 0.64 each on average. These counts move charge from anions to cations, so they compare only between sites with like neighbours, and to about 0.03 electron. In our tests an imbalance of under 0.2 electron followed the gradient poorly. In a few test crystals an s electron was worth about +3.6 mm/s of shift, and a p electron −0.4.", "The remaining notes are on the crystal's structure and ground state.", "Another structure of this formula, one from Alexandria in space group R-3m, lies 27 meV per atom below the crystal.", "In r²SCAN+rVV10, a gap as narrow as this crystal's is often half the real one, or less."]}, "run_times": {"this_property": ["r²SCAN+rVV10 single point with electric field gradients (4 atoms, 392 k-points): 9 s on 4 vCPUs (AMD EPYC).", "r²SCAN+rVV10 single point (4 atoms, 392 k-points): 15 s on 4 vCPUs (AMD EPYC).", "Together these used 96 vCPU-seconds."]}}